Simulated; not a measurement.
{"formula": "Zr6Cu16Al7", "space_group": "Fm-3m", "property": "electric field gradients and quadrupole couplings", "method": {"name": "r²SCAN", "program": "dft", "known_error": "In our tests on 74 crystals, 83 quadrupole couplings of various elements lay typically 10% from the measured ones, and within 25% four times in five, though small ones can be far off."}, "notes": ["The gradients are for atoms at rest. Vzz is the tensor's principal value of largest size. A coupling is the size of eQVzz/h, for the isotope's tabulated quadrupole moment Q (Stone, IAEA, INDC(NDS)-0833, 2021). A site's number counts its element's sites in the structure's order."], "caution": "Some of these results are doubtful; see the notes after them.", "structure": {"cell": {"a": 11.868}, "sites": [["Zr", "24e", 0.2934, 0, 0], ["Cu", "32f", 0.1195, 0.1195, 0.1195], ["Cu", "32f", 0.3283, 0.3283, 0.3283], ["Al", "4a", 0, 0, 0], ["Al", "24d", 0, 0.25, 0.25]], "relaxed_in": "r²SCAN", "starting_structure": "a calculated one from the Materials Project"}, "values": {"sites": {"Zr": {"Vzz_1e21_V_per_m2": 7.35, "asymmetry": 0.0, "isotope": "91Zr", "quadrupole_coupling_size_MHz": 31.3, "highest_NQR_line_MHz": 9.38}, "Cu1": {"Vzz_1e21_V_per_m2": -1.62, "asymmetry": 0.0, "Vzz_axis": "along ⟨111⟩ (towards a neighbouring Al)", "isotope": "63Cu", "quadrupole_coupling_size_MHz": 8.61, "highest_NQR_line_MHz": 4.31}, "Cu2": {"Vzz_1e21_V_per_m2": -0.69, "asymmetry": 0.0, "Vzz_axis": "along ⟨111⟩", "isotope": "63Cu", "quadrupole_coupling_size_MHz": 3.67, "highest_NQR_line_MHz": 1.84}, "Al1": {"Vzz_1e21_V_per_m2": 0.0}, "Al2": {"Vzz_1e21_V_per_m2": 0.95, "asymmetry": 0.5, "isotope": "27Al", "quadrupole_coupling_size_MHz": 3.36, "highest_NQR_line_MHz": 0.964}}}, "ground_state": {"method": "r²SCAN", "program": "dft", "energy_above_hull_meV_per_atom": 0, "magnetic_order": "none"}, "notes_on_the_results": {"notes": ["At Cu2, a coarser mesh of k-points changes the gradient by 6%.", "By Löwdin's projections, Cu1's d orbitals hold 9.70 electrons, and dxy + dx²−y² − (dxz + dyz)/2 − dz² is −0.01, with z along the axis of Vzz; Cu2's d orbitals hold 9.70 electrons, and dxy + dx²−y² − (dxz + dyz)/2 − dz² is 0.00, with z along the axis of Vzz. These counts move charge from anions to cations, so they compare only between sites with like neighbours, and to about 0.03 electron. A positive imbalance makes Vzz more positive, but uneven p orbitals, which aren't counted, often outweigh it.", "At Zr and Al2, a coarser mesh of k-points may change the gradient by up to a quarter, or by 0.04 × 10²¹ V/m² where it is small."]}, "run_times": {"this_property": ["r²SCAN single point with electric field gradients (29 atoms, 6×6×6 k-mesh): 12 s on 16 vCPUs (AMD EPYC).", "r²SCAN single point with electric field gradients (29 atoms, 5×5×5 k-mesh): 23 s on 4 vCPUs (AMD EPYC).", "r²SCAN single point (29 atoms, 6×6×6 k-mesh): 17 s on 16 vCPUs (AMD EPYC).", "Together these used 9.3 vCPU-minutes."]}}